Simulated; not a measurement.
{"material": "amorphous SiO₂/largely crystalline HfO₂ with an oxide layer of 50% La and 50% W, at 10.9×10¹⁴ cations/cm²", "family": "thinner and thicker dipole layers between amorphous silica and largely crystalline hafnia", "design": {"dopant": "W", "codopant": "La", "share": 50, "cations": 12}, "added_cations_1e14_per_cm2": {"La": 5.44, "W": 5.44}, "method": "Learned potentials made this structure. NEP89 quenched the two films, and PET-MAD relaxed them, and then, with every mass set to 25 u, melted the middle of the stack at 5000 K, held it at 3200 K for 4.5 ps, cooled it to 1400 K in 9 ps and then to 100 K, and relaxed it. r²SCAN at 500 eV (PAW, Γ point, dipole correction) then relaxed it for up to 12 steps, towards 0.12 eV/Å. Atoms tagged 0 stayed where the potentials put them, and those tagged 2 moved as one body. The undoped stacks' and crystalline oxides' values were calculated beforehand in the DFT code, with the same PAW files. A threshold shift is the vacuum step of a blank, which is the same stack with a layer of HfO₂, less this stack's. The blank's layer has as many cations as this one. What HSE06 adds to the blank is taken from a blank with eight. No cell was tested for whether bonds still join the silica to the hafnia.", "check_against_measurements": "At this dose the method failed its check. With La, Al and Y, mean shifts from the blank were 0.37 V off, where predicting no shift gives 0.29, though the three came out in the measured order. From the stack with no layer, which wasn't the check's zero, they were 0.20 V off. The measured values were interpolated or scaled from other doses, and the other elements and quantities are unchecked at this one. Measured with La alone, in other stacks: −55 mV for each 10¹⁴/cm² (Suarez-Segovia et al., IEEE Electron Device Letters), and −0.35 V from a cap of unknown dose (Sato et al., VLSI Symposium 2008). No measured shift was compared for W.", "limits": "There is no silicon channel, gate metal or fixed charge, and the layer was put at the interface by hand. The potentials have no explicit long-range electrostatics. PET-MAD's energies favour large dipoles more than r²SCAN's do, so it probably exaggerates differences between layers. The slab's free faces can set its gap. The melt's height is fixed by an assumed volume for each oxide, which the added thickness mostly repeats.", "note": "This is one small glass. Its step scatters from glass to glass by 0.6 to 1.2 V, depending on the layer, so only the mean of many is a prediction. A state's shares are as the DFT code divides it among the atoms, and another division would give other shares.", "zero_of_the_shifts": "The blank only adds HfO₂ to HfO₂, which should shift nothing, yet its vacuum step lies 0.41 ± 0.05 V from that of the stack with no layer, for an unknown cause. So the zero of these shifts is unsure by about that much, and those from the blank were mostly more negative than the measured ones.", "threshold_shift_of_all_cells_V": {"mean": -0.725, "standard_error": 0.071, "cells": 125, "mean_from_the_stack_with_no_layer": -0.318}, "r2SCAN": {"vacuum_step_hafnia_less_silica_eV": -1.056, "slab_gap_eV": 3.452, "highest_filled_state_shares": {"O": 0.96, "Si": 0.0, "Hf": 0.01, "W": 0.02, "La": 0.01}, "lowest_empty_state_shares": {"O": 0.37, "Si": 0.0, "Hf": 0.06, "W": 0.54, "La": 0.03}, "threshold_shift_V": -0.297, "largest_force_left_eV_per_angstrom": 0.075, "dopants": {"La": {"effective_coordination_number": 6.29, "oxygen_bond_angstrom": 2.472, "share_of_its_oxygens_on_Si": 0.29, "share_of_its_oxygens_on_Hf": 0.41}, "W": {"effective_coordination_number": 4.63, "oxygen_bond_angstrom": 1.849, "share_of_its_oxygens_on_Si": 0.13, "share_of_its_oxygens_on_Hf": 0.43}}, "Si_O_Si_bridges": 42, "oxygens_on_one_Si": 12, "O_O_bonds": 0}, "structure_from_the_learned_potentials": {"cell_angstrom": [10.5, 10.5, 32.0], "elements": "O O O O Si Si O Si Si Si Si O O Si O O O O Si O O O Si O O O Si Si O Si Si Si Si O O O O Si O O O Si O Si O O O O Si O O O O O O Si Si O Si O O O O O Si O O O O Si O O Hf O O O O O O O O O O O O O O Hf O Hf O Hf O O Hf O O O O O Hf Hf O Hf O O O O O Hf O Hf Hf Hf O Hf O Hf O Hf O O O O O O Hf Hf Hf O Hf O O O Hf Hf Hf O O O O Hf Hf O O O O O O O O O W O O O O O La La O W O La W O W O La W O O O O O O O La O La W O O", "tags": "111001101011111101001001001001000101011101111011100000110100111010100101112111121122211222112212121121212222222112221212121211122212112121121112111111111111111111111111111111111111111", "positions_angstrom": [[1.49, 4.751, 11.323], [8.023, 3.829, 16.825], [0.21, 5.457, 13.657], [1.158, 9.436, 7.362], [10.282, 9.322, 8.168], [6.862, 5.881, 12.477], [2.886, 0.317, 13.307], [3.871, 9.848, 6.676], [0.778, 4.261, 12.702], [7.702, 5.45, 6.628], [3.9, 0.188, 9.591], [4.142, 6.77, 10.909], [0.984, 6.955, 10.049], [8.398, 8.404, 12.6], [5.336, 5.897, 13.102], [9.974, 3.384, 12.259], [6.388, 6.367, 6.429], [1.472, 8.965, 11.856], [8.786, 3.986, 9.021], [4.925, 8.612, 6.506], [10.229, 4.652, 9.354], [4.45, 1.598, 8.998], [5.206, 7.167, 7.19], [7.284, 9.2, 11.723], [5.641, 7.363, 8.754], [8.546, 9.056, 5.588], [4.215, 7.027, 12.52], [4.771, 2.083, 7.485], [7.656, 3.997, 5.894], [1.105, 5.33, 9.868], [1.164, 9.407, 5.75], [3.706, 4.853, 8.085], [9.131, 0.048, 5.992], [4.871, 4.907, 9.232], [3.899, 6.18, 7.149], [8.114, 3.466, 10.385], [9.299, 10.493, 7.621], [8.399, 3.323, 11.979], [5.769, 0.384, 13.013], [7.074, 1.459, 15.072], [9.624, 7.906, 7.708], [0.411, 8.255, 10.798], [4.912, 3.306, 16.493], [6.43, 1.749, 13.58], [5.046, 10.016, 10.534], [0.422, 7.996, 5.342], [2.605, 0.442, 10.553], [6.668, 6.096, 10.876], [5.359, 6.288, 9.936], [3.931, 3.467, 7.253], [6.352, 2.299, 7.352], [4.395, 0.877, 6.442], [0.125, 0.099, 5.285], [2.744, 9.601, 5.492], [9.095, 9.134, 13.836], [1.969, 0.074, 11.996], [9.46, 7.758, 6.072], [9.631, 7.829, 11.678], [7.792, 2.586, 6.699], [8.871, 6.288, 5.852], [7.688, 4.553, 12.78], [7.697, 2.009, 12.565], [7.658, 7.079, 13.179], [8.246, 1.367, 5.709], [5.735, 9.674, 11.972], [8.867, 2.793, 7.91], [1.886, 3.404, 13.554], [2.251, 5.004, 8.784], [7.91, 5.144, 8.234], [3.778, 2.135, 16.994], [3.472, 9.816, 8.264], [0.006, 9.404, 9.749], [9.893, 4.23, 22.604], [7.945, 0.539, 21.147], [1.431, 9.404, 26.712], [5.671, 9.933, 19.448], [0.161, 2.745, 17.53], [2.997, 7.688, 21.174], [5.627, 9.565, 22.271], [6.673, 5.906, 26.715], [3.216, 9.366, 23.15], [0.754, 1.336, 19.935], [1.745, 7.654, 24.896], [9.488, 9.409, 26.663], [9.485, 5.913, 26.67], [5.815, 7.495, 20.919], [9.468, 7.911, 16.618], [5.526, 0.656, 26.284], [4.276, 4.163, 24.702], [8.118, 5.909, 25.193], [8.376, 7.658, 21.19], [4.483, 7.742, 22.524], [4.275, 0.656, 24.697], [7.001, 4.158, 24.899], [8.356, 4.236, 18.838], [7.0, 0.657, 24.899], [3.045, 5.76, 22.8], [4.231, 5.916, 26.66], [5.621, 2.114, 22.307], [1.646, 7.77, 18.272], [5.529, 4.158, 26.287], [4.268, 0.548, 22.603], [6.999, 7.658, 24.902], [4.571, 4.076, 22.572], [1.748, 0.656, 24.895], [9.528, 0.658, 24.709], [9.487, 2.407, 26.664], [6.674, 9.408, 26.715], [1.746, 4.16, 24.89], [2.863, 9.405, 25.179], [4.232, 9.409, 26.652], [1.964, 2.436, 21.275], [9.483, 0.596, 22.597], [0.283, 0.656, 26.29], [9.527, 4.16, 24.71], [5.525, 7.657, 26.288], [0.954, 4.316, 21.213], [0.284, 4.156, 26.291], [3.52, 3.698, 20.928], [0.281, 7.655, 26.294], [8.412, 9.377, 23.131], [1.43, 5.902, 26.713], [0.206, 9.627, 22.025], [1.43, 2.41, 26.706], [5.572, 5.949, 22.895], [3.1, 2.422, 23.078], [6.721, 2.298, 16.928], [2.866, 5.907, 25.182], [8.116, 9.408, 25.191], [4.233, 2.408, 26.651], [7.256, 2.544, 21.183], [6.674, 2.407, 26.711], [8.951, 2.417, 19.723], [7.09, 6.757, 16.726], [8.118, 2.407, 25.19], [7.05, 9.172, 20.801], [2.865, 2.409, 25.177], [8.325, 2.523, 22.945], [8.545, 4.371, 21.031], [9.528, 7.654, 24.709], [8.4, 5.875, 23.087], [9.802, 7.801, 22.561], [7.098, 5.986, 21.487], [4.275, 7.656, 24.699], [7.902, 8.592, 18.816], [3.126, 2.748, 18.3], [5.369, 2.941, 13.642], [6.021, 4.267, 21.114], [0.718, 0.957, 12.576], [0.875, 10.251, 15.125], [4.882, 8.488, 12.691], [10.459, 10.269, 18.052], [10.025, 1.436, 18.518], [4.99, 1.05, 17.235], [3.164, 10.134, 18.049], [2.784, 1.908, 15.68], [3.64, 5.545, 16.848], [1.229, 6.216, 16.055], [4.488, 4.549, 18.912], [0.949, 7.77, 14.228], [2.809, 8.26, 15.675], [4.868, 9.555, 17.889], [3.046, 0.704, 21.05], [8.383, 9.898, 15.937], [1.819, 6.138, 21.257], [10.485, 2.211, 14.893], [2.616, 7.076, 16.971], [7.306, 5.868, 19.253], [3.887, 4.334, 14.522], [8.353, 7.13, 17.828], [0.516, 7.323, 20.78], [9.575, 5.632, 17.997], [0.429, 6.04, 22.842], [2.92, 6.647, 13.35], [4.353, 7.808, 17.944], [6.602, 3.022, 18.935], [6.127, 9.448, 16.57], [10.113, 4.434, 15.802], [2.445, 5.652, 19.671], [1.678, 9.483, 19.911], [1.415, 1.252, 14.408], [8.309, 1.131, 17.57], [0.316, 2.244, 22.532]]}, "structure_after_r2SCAN": {"cell_angstrom": [10.5, 10.5, 32.0], "elements": "O O O O Si Si O Si Si Si Si O O Si O O O O Si O O O Si O O O Si Si O Si Si Si Si O O O O Si O O O Si O Si O O O O Si O O O O O O Si Si O Si O O O O O Si O O O O Si O O Hf O O O O O O O O O O O O O O Hf O Hf O Hf O O Hf O O O O O Hf Hf O Hf O O O O O Hf O Hf Hf Hf O Hf O Hf O Hf O O O O O O Hf Hf Hf O Hf O O O Hf Hf Hf O O O O Hf Hf O O O O O O O O O W O O O O O La La O W O La W O W O La W O O O O O O O La O La W O O", "tags": "111001101011111101001001001001000101011101111011100000110100111010100101112111121122211222112212121121212222222112221212121211122212112121121112111111111111111111111111111111111111111", "positions_angstrom": [[1.488, 4.692, 11.291], [7.786, 3.63, 16.666], [0.128, 5.396, 13.54], [1.158, 9.436, 7.362], [10.282, 9.322, 8.168], [6.852, 5.817, 12.461], [2.815, 0.289, 13.286], [3.871, 9.848, 6.676], [0.743, 4.185, 12.644], [7.702, 5.45, 6.628], [3.889, 0.184, 9.584], [4.14, 6.717, 10.884], [0.981, 6.931, 10.027], [8.365, 8.338, 12.54], [5.326, 5.819, 13.072], [9.953, 3.296, 12.188], [6.388, 6.367, 6.429], [1.45, 8.916, 11.823], [8.786, 3.986, 9.021], [4.925, 8.612, 6.506], [10.226, 4.64, 9.344], [4.45, 1.598, 8.998], [5.206, 7.167, 7.19], [7.23, 9.117, 11.679], [5.641, 7.363, 8.754], [8.546, 9.056, 5.588], [4.204, 6.945, 12.498], [4.771, 2.083, 7.485], [7.656, 3.997, 5.894], [1.101, 5.311, 9.858], [1.164, 9.407, 5.75], [3.706, 4.853, 8.085], [9.131, 0.048, 5.992], [4.893, 4.89, 9.204], [3.899, 6.18, 7.149], [8.079, 3.452, 10.359], [9.299, 10.493, 7.621], [8.372, 3.258, 11.944], [5.685, 0.351, 12.901], [7.053, 1.208, 14.992], [9.624, 7.906, 7.708], [0.386, 8.222, 10.766], [4.726, 3.097, 16.522], [6.422, 1.636, 13.537], [5.014, 9.943, 10.485], [0.422, 7.996, 5.342], [2.588, 0.427, 10.536], [6.676, 6.057, 10.86], [5.37, 6.267, 9.921], [3.931, 3.467, 7.253], [6.352, 2.299, 7.352], [4.395, 0.877, 6.442], [0.125, 0.099, 5.285], [2.744, 9.601, 5.492], [9.09, 9.086, 13.739], [1.93, 0.035, 11.963], [9.46, 7.758, 6.072], [9.583, 7.766, 11.596], [7.792, 2.586, 6.699], [8.871, 6.288, 5.852], [7.686, 4.49, 12.769], [7.678, 1.939, 12.522], [7.647, 7.018, 13.16], [8.246, 1.367, 5.709], [5.685, 9.598, 11.924], [8.867, 2.793, 7.91], [1.818, 3.323, 13.52], [2.251, 5.004, 8.784], [7.91, 5.144, 8.234], [3.606, 1.878, 16.96], [3.472, 9.816, 8.264], [-0.003, 9.402, 9.746], [9.704, 3.891, 22.413], [7.727, 0.212, 20.986], [1.23, 9.077, 26.524], [5.486, 9.71, 19.368], [-0.21, 2.77, 17.546], [2.847, 7.339, 20.973], [5.435, 9.226, 22.141], [6.472, 5.579, 26.527], [3.005, 9.046, 22.95], [0.654, 1.038, 19.703], [1.544, 7.327, 24.707], [9.288, 9.082, 26.474], [9.284, 5.586, 26.481], [5.636, 7.176, 20.761], [8.919, 7.476, 16.297], [5.325, 0.329, 26.095], [4.075, 3.836, 24.514], [7.917, 5.582, 25.005], [8.204, 7.314, 21.006], [4.291, 7.418, 22.353], [4.074, 0.329, 24.509], [6.8, 3.831, 24.711], [8.282, 3.91, 18.696], [6.799, 0.33, 24.711], [2.836, 5.456, 22.64], [4.03, 5.589, 26.472], [5.427, 1.791, 22.143], [1.424, 7.584, 18.132], [5.329, 3.831, 26.098], [4.093, 0.224, 22.429], [6.799, 7.331, 24.713], [4.391, 3.758, 22.411], [1.548, 0.329, 24.707], [9.327, 0.33, 24.521], [9.286, 2.08, 26.476], [6.473, 9.081, 26.527], [1.545, 3.833, 24.701], [2.662, 9.078, 24.991], [4.032, 9.082, 26.464], [1.822, 2.151, 21.062], [9.275, 0.289, 22.408], [0.082, 0.329, 26.102], [9.326, 3.833, 24.522], [5.324, 7.33, 26.099], [0.758, 4.002, 21.009], [0.083, 3.83, 26.102], [3.325, 3.492, 20.777], [0.08, 7.328, 26.105], [8.206, 9.045, 22.93], [1.229, 5.575, 26.525], [-0.005, 9.323, 21.827], [1.229, 2.082, 26.518], [5.381, 5.629, 22.733], [2.906, 2.11, 22.885], [6.562, 2.073, 16.791], [2.665, 5.58, 24.994], [7.915, 9.081, 25.003], [4.032, 2.081, 26.463], [7.044, 2.215, 20.982], [6.473, 2.08, 26.522], [8.831, 2.059, 19.683], [6.514, 6.318, 16.662], [7.917, 2.08, 25.001], [6.872, 8.845, 20.684], [2.664, 2.082, 24.989], [8.143, 2.207, 22.76], [8.366, 4.068, 20.847], [9.327, 7.327, 24.521], [8.208, 5.543, 22.912], [9.617, 7.475, 22.374], [6.912, 5.66, 21.324], [4.074, 7.329, 24.511], [7.59, 8.232, 18.673], [2.978, 2.453, 18.295], [5.418, 2.864, 13.717], [5.842, 3.943, 20.975], [0.638, 0.879, 12.509], [0.74, 10.134, 15.024], [4.841, 8.422, 12.672], [10.261, 10.114, 17.716], [9.871, 1.241, 18.371], [4.838, 0.789, 17.054], [3.026, 9.948, 17.943], [2.618, 1.748, 15.643], [3.451, 5.344, 16.728], [1.086, 6.092, 15.937], [4.373, 4.328, 18.768], [0.913, 7.646, 14.111], [2.701, 8.116, 15.603], [4.739, 9.354, 17.777], [2.906, 0.421, 20.862], [8.42, 9.718, 15.895], [1.64, 5.808, 21.057], [10.376, 2.144, 14.866], [2.482, 6.919, 16.888], [7.082, 5.483, 19.09], [3.835, 4.22, 14.514], [7.86, 6.778, 17.627], [0.356, 7.014, 20.615], [9.28, 5.451, 17.834], [0.232, 5.706, 22.65], [2.896, 6.542, 13.294], [4.168, 7.6, 17.864], [6.51, 2.704, 18.834], [6.057, 9.212, 16.53], [9.872, 4.419, 15.67], [2.223, 5.377, 19.436], [1.558, 9.203, 19.798], [1.274, 1.158, 14.354], [8.148, 0.972, 17.493], [0.138, 1.912, 22.291]]}, "run_times": ["melt and quench of 2 cells with the learned potential PET-MAD, 64 runs (183 atoms): 2,870 to 6,989 s each on 4 vCPUs (AMD EPYC, Intel Xeon).", "r²SCAN relaxation, 127 runs (183 atoms): 169 to 1,057 s each on 16 vCPUs (AMD EPYC, Intel Xeon).", "HSE06 single point, 3 runs (183 atoms): 567 to 1,254 s each on 16 vCPUs (AMD EPYC, Intel Xeon)."]}